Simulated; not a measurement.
{"what": "Modifying a surface, as before an etch: O replaced by 2 Br, on bare tetragonal SrTiO₃(001), TiO₂-ended", "coverage": "1 exchange in the cell, which is 0.8 per nm², or 1/4 for each (1×1) cell of the unreconstructed face (a tetragonal cell, with twice the cubic one's area)", "series": "The coverage changes, through 1, 3 and 6 in the cell.", "method": "Plane-wave PAW DFT in our DFT code, with a smooth cutoff centred on 570 eV, a Γ-centred 2×2 mesh, a dipole correction, and Gaussian smearing of 0.02 eV, extrapolated to zero. Slabs and gases were relaxed in r²SCAN+rVV10. RPBE, rev-vdW-DF2 and HSE06 are single points on the r²SCAN+rVV10 structures and lattice, and of those only rev-vdW-DF2 has dispersion. The cell keeps the untreated lattice, so a modified layer can be strained. Energies have no zero-point, thermal or spin–orbit terms, and none is a barrier. Each slab's energy had a search for lower electronic states, spin-polarised ones included (a lighter one in HSE06). Each gas is the lowest of a few shapes, in each functional's own lowest spin, which needn't be the measured ground state.", "starting_surface": "Sr₁₆Ti₂₄O₆₄, over 121.1 Å². The slab was cut from the bulk crystal, with 5 planes, of which the lowest 2 are held. Its back is bare and relaxed. This slab is the plain cut of the crystal's low-temperature form, and leaves out any reconstruction of the real face.", "search": "Basin hopping with short anneals, on the learned potentials PET-MAD-XS and PET-MAD-S (1.6), which have no spin, tried 4,293 structures, with the added atoms on the surface, in its bonds and beneath it. The lowest structures with other added elements were also tried here, first on a learned potential. The surface's own atoms could move, but none was added or lost beyond the exchange, which fixes only the net composition. A structure didn't count if a molecule had come off, if two like added atoms had bonded, if one lay among the held atoms, or if it stood over 6 Å above the starting top. DFT calculated 16 of them and relaxed 15, with PET-MAD-S choosing the optimiser's steps. The lowest in this cell needn't be the real surface's form, nor one that it can reach.", "known_errors": "This surface's values haven't been checked against measurements. On elemental metals, r²SCAN+rVV10 overbound 14 measured adatoms by a mean 12% of their bonds (0.41 eV), and RPBE erred by 5%. Against nine measured enthalpies of reactions among main-group gases, the bare electronic energies were off by a mean 2% (0.16 eV) in r²SCAN+rVV10, 8% in RPBE, 5% in rev-vdW-DF2 and 2% in HSE06. Against four of tungsten's fluorides, which also lack spin–orbit coupling, r²SCAN+rVV10 overbound by a mean 7% (0.9 eV). Removal energies haven't been checked against measurements, and aren't etch rates. They can jump by several eV between coverages, with how well the hole heals. Of about 1,600 whose remaining atoms another calculation also reached, a fifth were over 10% lower with the rest in its lowest known form. RPBE's removal energies can be far below the others'. In one test each on Si, TiN and HfO₂, relaxing the slabs in RPBE at its own volume raised them by 1, 5 and 19% (up to 0.65 eV), which closed under a fifth of that difference. A second search, twice as hard and from another seed, ended over 0.05 eV a cell above or below the first in 3 of 78 plain overlayers, and in 33 of 76 rebuilt layers. Those 33 differed by a median 3% of the mean reaction energy (0.04 eV), and four by over 10%. On the same structures and one k-point, VASP differed from our DFT code by a mean 0.7% in both 173 reaction energies (0.01 eV) and 100 removal energies (0.03 eV).", "lowest_structure_in_r²SCAN+rVV10": "The added atoms lie on the surface, and break none of its back bonds.", "reaction_energies_eV (negative is downhill)": [{"reaction": "O(surface) + 2 HBr(g) → 2 Br(surface) + H₂O(g)", "mean_from_the_starting_surface": {"r²SCAN+rVV10": -2.22, "RPBE": -1.59, "rev-vdW-DF2": -1.98, "HSE06": -2.02}, "methods_on_its_sign": "they agree"}, {"reaction": "O(surface) + Br₂(g) → 2 Br(surface) + 1/2 O₂(g)", "mean_from_the_starting_surface": {"r²SCAN+rVV10": -0.78, "RPBE": -0.18, "rev-vdW-DF2": -0.44, "HSE06": -0.49}, "methods_on_its_sign": "they agree"}], "the_modified_layer": {"about": "All in r²SCAN+rVV10, as means over each group. For the surface's own atoms, two numbers are the values before and after the modification. Bonds are judged by distance. A back bond joins two of the starting surface's atoms, other than H and terminal groups, and counts as broken once it's 25% longer or another atom has gone into it. ICOHP (more negative for a stronger covalent bond, and not a bond energy) and the bond order ICOBI come from our DFT code's own, still provisional projection, and compare only between bonds of the same elements. Bader's charges are left out where their basins are in doubt. Löwdin's depend on the projection, and show only trends.", "added_atoms": [{"atoms": "1 Br, bonded to 1 Ti", "height_over_those_Å": 2.4, "Bader_charge_e": -0.58, "Löwdin_charge_e": -0.36, "Br–Ti": {"length_Å": 2.412, "ICOHP_eV": -4.06, "ICOBI": 0.91}}, {"atoms": "1 Br, bonded to 2 Ti", "height_over_those_Å": 1.62, "Bader_charge_e": -0.66, "Löwdin_charge_e": -0.39, "Br–Ti": {"length_Å": 2.672, "ICOHP_eV": -2.29, "ICOBI": 0.41}}], "lowest_and_highest_added_atom_over_the_starting_top_Å": [1.56, 2.59], "mean_distance_to_the_nearest_like_added_atom_Å": {"Br": 5.83}, "the_surface's_atoms": [{"atoms": "3 Ti, bonded to 1 Br of the added atoms", "rise_Å": 0.11, "Bader_charge_e": [2.29, 2.23], "change_of_Löwdin_charge_e": -0.07, "back_bonds_an_atom": {"before": 5.0, "kept": 4.3, "lost_in_the_exchange": 0.7}, "kept_back_bonds": {"to": "O", "length_Å": [1.926, 1.929], "ICOHP_eV": [-4.86, -4.9], "ICOBI": [0.78, 0.787]}}], "broken_back_bonds_in_the_cell": 0}, "levels_eV": {"about": "The edges are the highest filled and lowest empty levels on the mesh, from the vacuum over the top face. The whole slab's are often states of its untreated back, so the upper half's take only levels with a third or more of their weight above about the starting slab's middle, and can jump by 1 eV or more as a level crosses that share. They are a thin slab's, which may be surface states, and aren't the bulk's ionisation energy or electron affinity.", "edges": {"r²SCAN+rVV10": {"before": {"whole_slab": [-5.5, -3.78], "upper_half": [-5.5, -3.78]}, "after": {"whole_slab": [-6.38, -4.69], "upper_half": [-6.69, -4.69]}}, "HSE06": {"before": {"whole_slab": [-6.16, -3.3], "upper_half": [-6.16, -3.3]}, "after": {"whole_slab": [-7.08, -4.24], "upper_half": [-7.36, -4.24]}}}, "rise_of_the_vacuum_level_over_the_held_atoms'_potential": {"r²SCAN+rVV10": 0.88, "RPBE": 0.88, "rev-vdW-DF2": 0.8, "HSE06": 0.92}}, "other_structures": {"others_that_r²SCAN+rVV10_relaxed_to_within_0.01_to_0.2_eV_a_cell": 6, "some_with_other_sites_or_bonds (which needn't be the next lowest)": [{"r²SCAN+rVV10_energy_above_this_one_eV_a_cell": 0.02, "added_atoms": "1 Br bonded to 1 Ti; 1 Br bonded to 2 Ti. Broken bonds of the surface's own: 1. New ones: 1."}]}, "structure": {"about": "Relaxed in r²SCAN+rVV10, in Cartesian Å, and without its 40 deepest atoms.", "cell": [[11.005, 0.0, 0.0], [0.0, 11.005, 0.0], [0.0, 0.0, 27.0]], "added": ["Br 5.58 10.98 12.37", "Br 9.65 6.94 11.35"], "others": ["Ti 5.37 10.98 9.97", "O 4.09 6.92 9.78", "O 1.39 1.44 9.78", "O 9.63 1.42 9.78", "O 4.13 4.16 9.77", "O 1.37 9.69 9.76", "O 6.87 4.17 9.74", "Ti 0.07 5.34 9.73", "O 4.13 1.40 9.73", "O 1.39 4.16 9.73", "O 6.89 6.92 9.73", "Ti 8.06 8.34 9.72", "O 9.64 4.20 9.72", "O 1.34 6.93 9.71", "O 4.13 9.67 9.71", "O 9.64 9.64 9.69", "O 6.90 1.42 9.69", "Ti 8.23 2.64 9.69", "Ti 5.49 5.40 9.69", "Ti 2.72 8.15 9.69", "Ti 10.99 10.91 9.68", "Ti 2.75 2.65 9.68", "O 6.87 9.65 9.62", "Sr 5.44 8.25 7.93", "Sr 5.51 2.67 7.92", "Sr 2.76 10.95 7.92", "O 8.41 8.10 7.91", "Sr 10.99 2.69 7.91", "Sr 8.20 11.00 7.90", "O 10.88 5.66 7.90", "Sr 2.75 5.47 7.89", "Sr 8.20 5.43 7.89", "O 2.76 2.75 7.84", "Sr 0.02 8.26 7.84", "O 5.46 5.53 7.84", "O 0.02 0.06 7.84", "O 2.75 8.26 7.84", "O 8.28 2.76 7.83", "O 5.47 0.05 7.81", "Ti 5.49 10.94 5.98", "O 6.82 9.54 5.97", "O 1.27 4.09 5.97", "O 9.54 9.75 5.93", "O 6.78 4.07 5.91", "Ti 8.25 8.17 5.91", "Ti 10.97 5.45 5.91", "O 9.53 4.26 5.90", "O 1.28 9.58 5.90", "O 6.97 6.81 5.90", "O 4.03 9.73 5.89", "O 1.46 6.83 5.89", "Ti 5.48 5.42 5.89", "O 4.02 4.25 5.89", "Ti 8.25 2.67 5.89", "Ti 10.99 10.94 5.88", "Ti 2.75 2.67 5.88", "O 4.22 6.99 5.88", "Ti 2.76 8.19 5.88", "O 9.72 1.50 5.88", "O 4.20 1.50 5.87", "O 1.45 1.33 5.87", "O 6.97 1.32 5.87", "O 9.73 7.01 5.83"]}, "run_times": ["r²SCAN+rVV10 relaxation of the starting surface in our DFT code, with other functionals' single points (104 atoms): 1,175 s on 16 vCPUs (Intel Xeon).", "r²SCAN+rVV10 relaxations of a gas in our DFT code, with other functionals' single points, 4 runs (2 to 3 atoms): 143 to 800 s each on 8 vCPUs (AMD EPYC).", "relaxations with the treatment undone, on the learned potential PET-MAD-S (1.6): 144 s on 16 vCPUs (Intel Xeon 6975P-C).", "HSE06 single points in our DFT code, from r²SCAN+rVV10's states, 2 runs (104 to 105 atoms): 46 to 51 s each on one H100.", "basin hopping on the learned potentials PET-MAD-XS and PET-MAD-S (1.6), 2 runs (105 atoms): 953 to 1,052 s each on 16 vCPUs (AMD EPYC).", "r²SCAN+rVV10 relaxations of a coverage's candidates in our DFT code, with other functionals' single points (105 atoms): 3,355 s on 16 vCPUs (Intel Xeon).", "relaxations with a learned potential, and not DFT, 2 runs (105 atoms): 3 to 4 s each on one shared H100.", "a look for atoms to remove, on the learned potential PET-MAD-S (1.6): 1 s on 16 vCPUs (AMD EPYC 9755)."]}